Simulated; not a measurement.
{"formula": "C12H12O6P2", "space_group": "P2_1/c", "property": "effective masses", "method": {"name": "r²SCAN+rVV10 without spin–orbit coupling or phonons, as the bare bands' conductivity masses, averaged over each edge's carriers at 300 K", "program": "The DFT code and BoltzTraP2 26.3.1"}, "notes": ["A carrier's mass is the harmonic mean over directions.", "The distance to the next band is the least at one k-point, among the states within 0.1 eV of the edge.", "A density-of-states mass gives the effective density of states at 300 K, and can lie under the conductivity mass where a band isn't parabolic.", "Coordinates of k are in the reciprocal axes of the conventional cell.", "The remaining notes are on the crystal's structure and ground state.", "In a crystal of molecules, the gap in r²SCAN+rVV10 was typically 35 to 45% narrower than by G₀W₀ in our tests."], "structure": {"cell": {"a": 13.05, "b": 6.896, "c": 6.628, "beta": 100.14}, "sites": [["C", "4e", 0.0498, 0.0019, 0.461], ["C", "4e", 0.0544, 0.0698, 0.2632], ["C", "4e", 0.143, 0.562, 0.0814], ["C", "4e", 0.1478, 0.0785, 0.1913], ["C", "4e", 0.2366, 0.5543, 1.01], ["C", "4e", 0.2401, 0.0181, 0.3146], ["H", "4e", 0.0153, 0.6182, 0.3373], ["H", "4e", 0.1447, 0.6183, 0.2344], ["H", "4e", 0.1488, 0.1319, 0.0377], ["H", "4e", 0.307, 0.6053, 0.107], ["H", "4e", 0.3636, 0.1139, 0.9041], ["H", "4e", 0.4909, 0.6766, 0.7848], ["P", "4e", 0.3604, 0.0408, 0.2245], ["O", "4e", 0.3367, 0.0085, 0.9886], ["O", "4e", 0.4087, 0.2382, 0.2753], ["O", "4e", 0.4249, 0.6308, 0.83]], "relaxed_in": "r²SCAN+rVV10", "starting_structure": "a measured one from the Crystallography Open Database"}, "values": {"electron_mass_mₑ": 4.9, "electron_masses_by_direction_mₑ": {"at 19° from [10−1]": 3.5, "along b": 4.9, "at 18° from [101]": 8.7}, "electron_density_of_states_mass_mₑ": 5.9, "effective_density_of_conduction_states_at_300_K_per_cm3": 3.6e+20, "conduction_bottom_at": "near k = (0.35, 0, −0.22)", "distance_to_the_next_conduction_band_eV": 0.04, "hole_mass_mₑ": 4.6, "hole_masses_by_direction_mₑ": {"along b": 3.5, "at 22° from [10−1]": 4.0, "at 14° from [101]": 7.9}, "hole_density_of_states_mass_mₑ": 3.4, "effective_density_of_valence_states_at_300_K_per_cm3": 1.6e+20, "valence_top_at": "Γ", "distance_to_the_next_valence_band_eV": 0.12}, "ground_state": {"method": "r²SCAN+rVV10", "program": "dft", "energy_above_hull_meV_per_atom": 107, "magnetic_order": "none"}, "notes_on_the_results": {"on_the_method": {"known_error": "We have no test on crystals of molecules or on bands as narrow as its electrons' and holes', whose masses depend strongly on the functional, and whose real carriers often hop as small polarons."}}, "run_times": {"this_property": ["r²SCAN+rVV10 single point with band energies, 7 runs (64 atoms, 24 k-points): from 8 s (bands at 1 k-point) to 58 s (bands at 320 k-points) on 16 vCPUs, summing to 3.4 min.", "BoltzTraP2, band interpolation and Boltzmann transport (64 atoms, 5 bands, 384 irreducible k-points): 9 s on 4 vCPUs (AMD EPYC).", "Together these used 55 vCPU-minutes."]}}